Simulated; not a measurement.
{"formula": "Ca3AsCl3", "space_group": "Pm-3m", "property": "point defect", "of": {"defect": "Li on Ca's site"}, "method": {"name": "r²SCAN+rVV10 supercell at one k-point, searched from several starting structures in PBEsol, corrected for its size, and set against HSE06's band edges", "program": "VASP 6.6.1, with our DFT code for the band edges and the permittivity, and pydefect 0.10.1 for the correction", "known_error": "Twenty-four acceptors' levels were 0.26 eV from measured ones on average, and mostly too deep, and localised holes were up to 0.8 eV too deep; formation energies were 0.5 eV off for Schottky and Frenkel pairs, nearly all in halides, and a like calculation of neutral oxygen vacancies was 0.8 eV off."}, "notes": ["The remaining notes are on the crystal's structure and ground state.", "The gap in r²SCAN+rVV10 is typically 20 to 30% too narrow, by our tests."], "caution": "Some of these results are doubtful; see the notes after them.", "values": {"host_band_gap_eV": 2.73, "stable_charges": [0, -1], "further_charges_may_be_stable": true, "transition_levels": [{"charges": "0/-1", "above_valence_band_eV": 0.58, "below_conduction_band_eV": 2.15, "kind": "hole localised at the defect"}], "formation_energy_with_fermi_level_at_valence_band_top_eV": {"0": 1.33, "-1": 1.92}, "formation_energy_with_fermi_level_in_mid_gap_eV": 0.55, "growth_for_these_energies": {"favours_the_defect": "most", "chemical_potentials_from_elements_at_0_K_eV": {"Li": -1.24, "Ca": -2.44}, "in_equilibrium_with": ["solid LiCl from the Materials Project", "solid CaAsCl (structure by analogy)"]}, "unpaired_electrons": {"0": 1, "-1": 0}, "capture_of_a_carrier": {"charge_before": 0, "captures": "electron", "zero_phonon_line_eV": 2.15, "relaxation_energy_eV": 0.6, "mean_phonon_energy_meV": 33, "huang_rhys_factor": 18.3, "classical_barrier_to_nonradiative_capture_eV": 1.01, "emission_peak_if_radiative_eV": 1.55, "emission_width_at_300_K_eV": 0.44}}, "structure": {"cell": {"a": 5.716}, "sites": [["Ca", "3c", 0, 0.5, 0.5], ["As", "1b", 0.5, 0.5, 0.5], ["Cl", "3d", 0.5, 0, 0]], "relaxed_in": "r²SCAN+rVV10", "starting_structure": "a calculated one from the Materials Project"}, "ground_state": {"method": "r²SCAN+rVV10", "program": "our DFT code", "energy_above_hull_meV_per_atom": 0, "magnetic_order": "none"}, "notes_on_the_results": {"notes": ["Charges from +1 to −1 were calculated, in a supercell of 56 atoms whose images lie 11.4 Å apart. There, at one k-point, VASP relaxed six defect structures with PBEsol, and then, with r²SCAN+rVV10, the best at each charge that the defect held. A relaxation stops, often at its first step in the second functional, once it is predicted to gain under 4 meV more in the first or 8 meV in the second, and that gain is counted. One that runs out of steps may have up to 50 meV left. The size correction (after Kumagai and Oba) uses a static permittivity of 9.4.", "Aligned by the mean electrostatic potential, HSE06's valence-band top lies 0.29 eV below r²SCAN+rVV10's, and its conduction-band bottom 0.31 eV above r²SCAN+rVV10's, whose gap is 2.12 eV with the supercell's settings. Unless it is said below, a deep level stays put while those edges move, so its depth changes by that edge's shift.", "At the level (0/−1) the hole is localised on a single As (one with 5 Ca and 1 Li neighbours). Its energy is taken from the orbital that it empties, in the distorted cell with that orbital filled, since r²SCAN would spread it out, and moves with the valence-band top from r²SCAN to HSE06. It isn't known whether the defect can turn positive, since no starting structure put a second hole into the first one's distortion.", "At a charge of −1, it has 2 As at 2.80 Å and 4 Cl at 2.89 to 3.02 Å, where Ca had 2 As at 2.86 Å and 4 Cl at 2.86 Å. At a charge of 0 the defect has the localised hole. 62% of its orbital is on one As, with 6% on one Ca nearby. The As's bond to Li, of 2.80 Å, lengthens by 0.33 Å, and its 5 bonds to Ca, of 2.83 to 2.92 Å, lengthen by between 0.03 and 0.06 Å.", "At a charge of 0 the defect can capture an electron from the conduction-band bottom, which frees 2.15 eV. The atoms then move, by 2.1 amu^½ Å in mass-weighted distance, and give 0.60 eV to phonons, so the emission peaks at 1.55 eV. Of that relaxation, 0.28 eV is the correction for the cell's size, mostly for the ions' polarisation beyond it. The motion and its forces are only those within the cell. By the forces that set off that motion, the phonons' mean energy is 33 meV, and so the Huang–Rhys factor is 18. That makes the band 0.33 eV wide at half its height in the cold, and 0.44 eV at 300 K. The two states' parabolas cross 1.0 eV up, which is the classical barrier to capture without light. Any error in HSE06's gap passes into these energies. Stiff modes rule the phonons' mean energy, so the Huang–Rhys factor is a lower bound. In our tests in GaN, this method's emission peaks were 0.15 to 0.9 eV too low.", "Cl₂ is taken as no richer than at 1000 K and 1 bar, and all else is at 0 K. With the Fermi level less than 0.81 eV below the conduction-band bottom its energy is below zero, so it would form until it had pushed the Fermi level back.", "Only the nearest neighbours are listed, so longer bonds may be left out. HSE06 often makes so wide a gap too narrow, by a few tenths of an eV or, in the widest, by over 2 eV, so levels may lie further from one edge or both than is given, and one just inside the true gap may be missed. The edges' error also passes into the formation energies of charged states, and of those with a shallow or localised carrier."]}, "run_times": {"this_property": ["Our DFT code, r²SCAN single point, 2 runs (7 atoms): 3 s (54 k-points) and 5 s (256 k-points) on 4 vCPUs (Intel Xeon).", "Our DFT code, r²SCAN single point with band energies, 3 runs (7 atoms): from 3 s (54 k-points, bands at 3 k-points) to 6 s (54 k-points, bands at 36 k-points) on 4 vCPUs (Intel Xeon), summing to 13 s.", "Our DFT code, HSE06 single point (7 atoms, 54 k-points): 40 s on 16 vCPUs (Intel Xeon).", "Our DFT code, r²SCAN DFPT Γ-point phonons, permittivity and Born charges with their ground state (7 atoms, 5×5×5 k-mesh, 6×6×6 k-mesh for the field's response in a reduced basis): 52 s on 16 vCPUs (Intel Xeon).", "pydefect, finite-size charge corrections, 11 runs: 2 to 3 s each on 4 vCPUs (AMD EPYC), summing to 25 s.", "Its runs, timed or not, include those on the perfect crystal, and any on an element, but not those behind its hull of competing phases."]}}